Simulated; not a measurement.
{"formula": "HgCd3S4", "space_group": "P-43m", "property": "point defect", "of": {"defect": "interstitial H"}, "method": {"name": "HSE06 supercell at one k-point, with the atoms held where r²SCAN+rVV10 left them after a search in PBEsol, and corrected for its size", "program": "VASP 6.6.1, with our DFT code for the band gap and the permittivities, and pydefect 0.10.1 for the correction", "known_error": "Hydrogen's levels were 0.09 eV from measured ones on average in eight semiconductors."}, "notes": ["Charges from +1 to −1 were calculated, in a supercell of 48 atoms whose images lie 10.2 Å apart. There, at one mean-value k-point, away from Γ, VASP relaxed ten defect structures with PBEsol, and then, with r²SCAN+rVV10, the best at each charge that the defect held. A relaxation stops, often at its first step in the second functional, once it is predicted to gain under 4 meV more in the first or 8 meV in the second, and that gain is counted. One that runs out of steps may have up to 50 meV left. The size correction (after Kumagai and Oba) uses a static permittivity of 11.4.", "Only its likeliest places were calculated, so a lower one may have been missed. Only the nearest neighbours are listed, so longer bonds may be left out.", "A shallow level's depth isn't the hybrid's own, since the model takes its mass and permittivity from the study in r²SCAN.", "The remaining notes are on the crystal's structure and ground state.", "Without spin–orbit coupling, a narrow gap in r²SCAN+rVV10 of a compound of Sb, Te, Hg or Tl can be too wide as well as too narrow."], "structure": {"cell": {"a": 5.861}, "sites": [["Hg", "1a", 0, 0, 0], ["Cd", "3c", 0, 0.5, 0.5], ["S", "4e", 0.2518, 0.2518, 0.2518]], "relaxed_in": "r²SCAN+rVV10", "starting_structure": "a calculated one from the Alexandria database"}, "values": {"host_band_gap_eV": 1.66, "stable_charges": [1, 0], "transition_levels": [{"charges": "+1/0", "above_valence_band_eV": 1.65, "below_conduction_band_eV": 0.01, "kind": "shallow donor"}]}, "ground_state": {"method": "r²SCAN+rVV10", "program": "our DFT code", "energy_above_hull_meV_per_atom": 15, "magnetic_order": "none"}, "notes_on_the_results": {"notes": ["VASP then ran HSE06 on two of the defect's structures and on the perfect cell, with the atoms held. Those are the states that were stable in r²SCAN or might become so, and the hybrid hasn't tested any other charge. The valence-band top is the perfect cell's highest level, moved by r²SCAN's step from its k-point to the true top, and the gap of 1.7 eV is HSE06's by our DFT code. These values leave out spin–orbit coupling, which hardly changes the ground state's gap.", "As the Fermi level rises through the gap, the defect's charge goes from +1 to 0. (+1/0) is shallow: no deeper state of its electron was found, and a hydrogen-like model with a calculated band mass of 0.13 free-electron masses binds it by roughly 0.014 eV. No negative state was found to be stable in the gap.", "Counting from the valence-band top, the study from r²SCAN+rVV10's energies, in the same gap, has (+1/0) shallow, about 0.014 eV from the conduction-band bottom by a hydrogen-like model.", "At a charge of +1, it has 1 S at 1.35 Å."]}, "run_times": {"this_property": ["Our DFT code, r²SCAN single point, 2 runs (8 atoms): 5 s (54 k-points) and 10 s (256 k-points) on 4 vCPUs (AMD EPYC).", "Our DFT code, r²SCAN single point with band energies, 3 runs (8 atoms): from 6 s (5×5×5 k-mesh, bands at 4 k-points) to 8 s (54 k-points, bands at 19 k-points) on 4 vCPUs (AMD EPYC), summing to 21 s.", "Our DFT code, HSE06 single point (8 atoms, 5×5×5 k-mesh): 24 s on 16 vCPUs (AMD EPYC).", "Our DFT code, r²SCAN DFPT Γ-point phonons, permittivity and Born charges with their ground state (8 atoms, 108 k-points, 500-point k-mesh for the density and further k-points of its own for the field's response): 48 s on 16 vCPUs (AMD EPYC).", "pydefect, finite-size charge corrections, 15 runs: 2 to 3 s each on 4 vCPUs, summing to 31 s.", "Its runs, timed or not, include those on the perfect crystal, and the semilocal search for the defect's structures."]}}